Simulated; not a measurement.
{"formula": "V12RhGa3", "space_group": "Pmmm", "property": "magnetic ground state among collinear orders", "method": {"name": "r²SCAN", "program": "dft", "known_error": "On metals of V to Ni other than oxides and halides in our tests, it told rightly whether a magnet has a net moment or is an antiferromagnet in 82 of 96, made strong magnets' net moments 14% too large on average, and gave moments to 13 of 22 that have no magnetic order. Its competing phases and elements may have used any of our builds. Put on one zero, their energies agreed within 0.13 meV per atom in nine of ten, but about one magnetic run in fifty ended in another state."}, "notes": ["The moments are spins alone, and a site's is that within a sphere whose radius is about 0.4 of its atom's shortest bond.", "A label such as V1 counts that element's sites, in the structure's order.", "Plain r²SCAN's moments in the antiferromagnetic metals that we tested were about right where the measured ones are large, but 1 to 2 μB too high where those are about 2 μB or less. Plain r²SCAN also gives moments, small or large, to many metals that have no magnetic order."], "caution": "Some of these results are doubtful; see the notes after them.", "values": {"magnetic_order": "antiferromagnetic", "kind_of_order_is_decided_in_this_method": true, "net_moment_μB_per_formula_unit": 0.0, "site_moments_μB": {"V1": [0.62, -0.62], "V2": [0.68, -0.68], "V3": [0.41, -0.41], "V4": [0.61, -0.61], "V5": [0.17, -0.17]}, "list_of_orders": [{"order": "the ground state's order (spins opposed in all of the V3–V3 pairs at 2.26 Å)", "energy_meV_per_magnetic_atom": -2.5}, {"order": "no moments", "energy_meV_per_magnetic_atom": 0}]}, "structure": {"cell": {"a": 4.743, "b": 4.77, "c": 9.531}, "sites": [["V", "2i", 0.252, 0, 0], ["V", "2j", 0.2513, 0, 0.5], ["V", "2r", 0, 0.5, 0.1196], ["V", "2r", 0, 0.5, 0.369], ["V", "4v", 0.5, 0.2546, 0.249], ["Rh", "1f", 0.5, 0.5, 0], ["Ga", "1h", 0.5, 0.5, 0.5], ["Ga", "2q", 0, 0, 0.2505]], "relaxed_in": "r²SCAN", "starting_structure": "a calculated one from the Alexandria database"}, "ground_state": {"method": "r²SCAN", "program": "dft", "energy_above_hull_meV_per_atom": 24}, "notes_on_the_results": {"notes": ["By their coarse meshes of k-points, the list's energies can be several meV off.", "Spins are opposed in all of the V3–V3 pairs at 2.28 Å and in all of the V1–V1 pairs at 2.35 Å. DFT often gives a metal weak moments that the real one lacks, so this one's may not be real.", "This is the lowest state found from 13 collinear starts. The list's distances and energies, per magnetic atom, are from rougher runs with fewer k-points, on the structure relaxed from parallel spins. With the two compared states relaxed and with the full k-points, this state lies 4.7 meV per magnetic atom below the state without moments. The atoms that count as magnetic here are 2/3 of the V.", "In its magnetic order, a distortion strains the crystal by up to 0.5% and shifts atoms by up to 0.05 Å, which is averaged out in the structure that is given."]}}